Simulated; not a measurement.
{"material": "amorphous SiO₂/largely crystalline HfO₂ with an oxide layer of 75% Ba and 25% Pb", "family": "dipole layers between amorphous silica and largely crystalline hafnia", "design": {"dopant": "Pb", "codopant": "Ba", "share": 75}, "added_cations_1e14_per_cm2": {"Ba": 5.44, "Pb": 1.81}, "method": "Learned potentials made this structure. NEP89 quenched the two films, and PET-MAD relaxed them, and then, with every mass set to 25 u, melted the middle of the stack at 5000 K, held it at 3200 K for 4.5 ps, cooled it to 1400 K in 9 ps and then to 100 K, and relaxed it. r²SCAN at 500 eV (PAW, Γ point, dipole correction) then relaxed it for up to 12 steps, towards 0.12 eV/Å. Atoms tagged 0 stayed where the potentials put them, and those tagged 2 moved as one body. The undoped stacks' and crystalline oxides' values were calculated beforehand in the DFT code, with the same PAW files. A threshold shift is the vacuum step of a blank, which is the same stack with a layer of HfO₂, less this stack's.", "check_against_measurements": "This method missed its check: for six elements, differences between mean shifts were 0.32 V off, where 0.25 was allowed and predicting no change gives 0.44. That supports a large change's direction, and not its size. The other quantities are unchecked. No measured shift was compared for Ba. No measured shift was compared for Pb.", "limits": "There is no silicon channel, gate metal or fixed charge, and the layer was put at the interface by hand. The potentials have no explicit long-range electrostatics. PET-MAD's energies favour large dipoles more than r²SCAN's do, so it probably exaggerates differences between layers. The slab's free faces can set its gap. The melt's height is fixed by an assumed volume for each oxide, which the added thickness mostly repeats.", "note": "This is one small glass. Its step scatters from glass to glass by 0.6 to 1.2 V, depending on the layer, so only the mean of many is a prediction. A state's shares are as the DFT code divides it among the atoms, and another division would give other shares.", "zero_of_the_shifts": "The blank only adds HfO₂ to HfO₂, which should shift nothing, yet its vacuum step lies 0.26 ± 0.05 V from that of the stack with no layer, for an unknown cause. So the zero of these shifts is unsure by about that much, and those from the blank were mostly more negative than the measured ones.", "threshold_shift_of_all_cells_V": {"mean": -1.368, "standard_error": 0.085, "cells": 128, "mean_from_the_stack_with_no_layer": -1.103}, "r2SCAN": {"vacuum_step_hafnia_less_silica_eV": -0.79, "slab_gap_eV": 3.007, "highest_filled_state_shares": {"Si": 0.05, "O": 0.95, "Hf": 0.0, "Ba": 0.0, "Pb": 0.0}, "lowest_empty_state_shares": {"Si": 0.01, "O": 0.36, "Hf": 0.02, "Ba": 0.04, "Pb": 0.57}, "threshold_shift_V": -0.753, "largest_force_left_eV_per_angstrom": 0.101, "dopants": {"Ba": {"effective_coordination_number": 5.35, "oxygen_bond_angstrom": 2.656, "share_of_its_oxygens_on_Si": 0.54, "share_of_its_oxygens_on_Hf": 0.46}, "Pb": {"effective_coordination_number": 2.37, "oxygen_bond_angstrom": 2.192, "share_of_its_oxygens_on_Si": 0.2, "share_of_its_oxygens_on_Hf": 0.6}}, "Si_O_Si_bridges": 44, "oxygens_on_one_Si": 8, "O_O_bonds": 0}, "structure_from_the_learned_potentials": {"cell_angstrom": [10.5, 10.5, 29.0], "elements": "Si O Si Si Si O O O O Si O O Si O O O O O Si O O Si O O Si Si O Si O Si O O O O Si O O Si O Si O O O Si Si O Si Si Si O Si O O O Si O O O O O O O O Si O O O O O Si O O Hf O Hf O O O O O O Hf O O O Hf Hf O Hf O O Hf Hf Hf O O Hf O Hf O O Hf Hf Hf O Hf O O O Hf O O Hf Hf Hf O O O O O O Hf O O Hf O O O O O O O O O O Hf O O Hf Hf O O O O Ba O O O O O Ba Pb O Ba Ba Ba O Ba O Pb", "tags": "0000100111000100000111001101100111011011100001101100001110011011110010002212121222122121222221112111211221222211221221211221112222211111121111111111111111111111", "positions_angstrom": [[8.664, 9.329, 5.996], [10.185, 8.838, 5.935], [7.684, 6.596, 5.849], [7.259, 2.282, 8.275], [8.025, 8.56, 11.322], [2.057, 10.131, 5.917], [5.978, 1.662, 7.481], [0.798, 3.739, 11.981], [4.191, 7.166, 11.738], [2.718, 2.349, 8.857], [9.453, 3.037, 5.002], [3.985, 9.291, 7.392], [4.941, 5.082, 6.022], [10.214, 10.405, 9.282], [10.035, 4.465, 7.251], [1.264, 8.725, 7.98], [8.048, 9.364, 7.516], [1.68, 3.224, 8.048], [7.469, 8.053, 8.315], [2.638, 5.295, 10.82], [3.572, 7.269, 9.171], [0.224, 7.825, 12.07], [6.226, 5.941, 5.506], [8.746, 0.332, 5.385], [5.229, 4.305, 8.91], [3.828, 6.292, 10.428], [8.416, 2.32, 7.159], [9.127, 0.653, 10.207], [4.144, 3.104, 9.149], [5.539, 1.998, 5.935], [4.389, 0.881, 5.665], [4.907, 2.749, 13.599], [0.422, 8.242, 10.519], [7.863, 1.386, 9.472], [3.386, 0.126, 6.706], [2.03, 2.186, 10.308], [0.381, 4.982, 9.662], [2.026, 5.938, 5.869], [8.359, 10.134, 11.233], [5.03, 8.576, 11.757], [6.725, 3.686, 8.891], [6.88, 1.986, 5.012], [7.811, 8.13, 5.247], [4.512, 8.522, 8.693], [0.859, 4.606, 8.165], [9.931, 1.761, 11.067], [0.925, 2.167, 11.554], [1.22, 8.806, 6.359], [1.056, 5.072, 11.131], [5.113, 5.306, 10.183], [9.922, 4.499, 5.622], [8.8, 5.603, 5.226], [1.813, 5.718, 7.47], [5.887, 7.891, 8.174], [8.005, 0.096, 16.478], [1.569, 1.336, 12.721], [6.614, 8.232, 12.061], [4.932, 5.23, 7.625], [3.539, 5.602, 5.403], [2.352, 9.985, 10.097], [0.982, 8.514, 13.268], [0.9, 5.006, 5.106], [4.981, 9.2, 10.198], [1.043, 9.383, 9.484], [7.978, 7.958, 9.828], [9.073, 7.832, 12.318], [4.967, 3.49, 5.711], [1.839, 7.519, 5.616], [0.579, 6.221, 12.138], [8.409, 1.913, 5.588], [7.998, 6.759, 7.463], [3.024, 1.074, 7.95], [6.242, 5.268, 22.472], [7.354, 3.518, 22.182], [4.511, 0.002, 19.898], [10.075, 0.016, 21.984], [3.458, 1.772, 20.049], [7.684, 1.769, 23.996], [8.671, 1.708, 20.079], [4.875, 1.766, 23.948], [10.074, 3.511, 21.98], [3.578, 0.015, 23.571], [5.927, 0.044, 18.483], [2.105, 0.015, 22.179], [7.355, 0.02, 22.182], [1.931, 8.89, 18.308], [0.99, 1.765, 22.461], [5.992, 5.254, 20.308], [0.992, 8.766, 22.464], [2.433, 8.766, 23.994], [2.433, 1.768, 23.987], [8.83, 3.516, 23.569], [0.992, 5.264, 22.462], [9.892, 3.487, 19.851], [8.734, 5.256, 19.934], [8.71, 8.825, 20.019], [6.243, 8.77, 22.47], [5.94, 7.02, 18.291], [9.921, 7.028, 19.814], [8.473, 3.401, 18.247], [4.826, 0.018, 21.988], [4.736, 6.985, 19.924], [1.896, 5.138, 18.338], [8.829, 0.018, 23.571], [7.686, 5.267, 23.998], [2.075, 1.772, 18.358], [10.127, 1.766, 23.94], [4.876, 5.267, 23.947], [2.104, 7.016, 22.18], [6.239, 1.769, 22.471], [3.45, 5.484, 19.693], [0.637, 3.488, 18.221], [3.578, 7.015, 23.572], [3.576, 3.516, 23.571], [9.921, 0.029, 19.845], [10.072, 7.014, 21.98], [4.876, 8.765, 23.944], [3.472, 8.526, 19.657], [2.433, 5.265, 23.993], [0.678, 0.027, 18.217], [7.152, 1.532, 16.544], [8.832, 7.016, 23.572], [7.686, 8.772, 23.998], [0.711, 1.759, 20.268], [4.539, 3.546, 19.867], [7.067, 9.235, 16.47], [4.825, 7.016, 21.987], [10.128, 5.264, 23.937], [4.825, 3.516, 21.989], [2.105, 3.517, 22.176], [10.128, 8.761, 23.94], [5.924, 3.502, 18.376], [7.458, 5.06, 16.424], [5.988, 8.745, 20.334], [5.931, 1.804, 20.365], [7.229, 8.716, 18.632], [0.704, 5.214, 20.292], [7.354, 7.019, 22.187], [7.15, 1.8, 18.74], [7.301, 5.308, 18.474], [3.244, 0.041, 18.324], [3.211, 3.497, 18.317], [5.213, 5.798, 14.338], [2.471, 5.478, 16.528], [4.474, 0.002, 16.059], [9.098, 0.15, 15.37], [0.722, 8.828, 20.289], [0.905, 7.038, 18.384], [2.485, 8.775, 16.414], [2.521, 1.686, 16.427], [4.404, 3.815, 15.993], [8.783, 3.342, 16.052], [4.516, 9.437, 12.991], [2.774, 6.996, 14.469], [7.311, 7.162, 14.851], [0.966, 0.101, 14.85], [8.475, 0.032, 18.105], [3.969, 1.08, 11.761], [8.475, 7.085, 18.238], [6.012, 4.379, 12.903]]}, "structure_after_r2SCAN": {"cell_angstrom": [10.5, 10.5, 29.0], "elements": "Si O Si Si Si O O O O Si O O Si O O O O O Si O O Si O O Si Si O Si O Si O O O O Si O O Si O Si O O O Si Si O Si Si Si O Si O O O Si O O O O O O O O Si O O O O O Si O O Hf O Hf O O O O O O Hf O O O Hf Hf O Hf O O Hf Hf Hf O O Hf O Hf O O Hf Hf Hf O Hf O O O Hf O O Hf Hf Hf O O O O O O Hf O O Hf O O O O O O O O O O Hf O O Hf Hf O O O O Ba O O O O O Ba Pb O Ba Ba Ba O Ba O Pb", "tags": "0000100111000100000111001101100111011011100001101100001110011011110010002212121222122121222221112111211221222211221221211221112222211111121111111111111111111111", "positions_angstrom": [[8.664, 9.329, 5.996], [10.185, 8.838, 5.935], [7.684, 6.596, 5.849], [7.259, 2.282, 8.275], [8.055, 8.587, 11.299], [2.057, 10.131, 5.917], [5.978, 1.662, 7.481], [0.871, 3.714, 11.968], [4.228, 7.214, 11.69], [2.722, 2.352, 8.842], [9.453, 3.037, 5.002], [3.985, 9.291, 7.392], [4.941, 5.082, 6.022], [10.242, 10.419, 9.279], [10.035, 4.465, 7.251], [1.264, 8.725, 7.98], [8.048, 9.364, 7.516], [1.68, 3.224, 8.048], [7.469, 8.053, 8.315], [2.632, 5.347, 10.828], [3.577, 7.264, 9.147], [0.245, 7.79, 12.016], [6.226, 5.941, 5.506], [8.746, 0.332, 5.385], [5.226, 4.309, 8.908], [3.837, 6.311, 10.418], [8.416, 2.32, 7.159], [9.161, 0.673, 10.206], [4.145, 3.112, 9.133], [5.539, 1.998, 5.935], [4.389, 0.881, 5.665], [5.214, 2.793, 13.157], [0.432, 8.208, 10.466], [7.894, 1.408, 9.47], [3.386, 0.126, 6.706], [2.039, 2.169, 10.276], [0.379, 4.956, 9.658], [2.026, 5.938, 5.869], [8.393, 10.154, 11.219], [5.064, 8.616, 11.717], [6.719, 3.684, 8.889], [6.88, 1.986, 5.012], [7.811, 8.13, 5.247], [4.512, 8.522, 8.693], [0.859, 4.606, 8.165], [9.971, 1.76, 11.087], [0.982, 2.143, 11.547], [1.22, 8.806, 6.359], [1.059, 5.052, 11.121], [5.114, 5.308, 10.182], [9.922, 4.499, 5.622], [8.8, 5.603, 5.226], [1.813, 5.718, 7.47], [5.887, 7.891, 8.174], [8.296, -0.008, 16.055], [1.692, 1.326, 12.676], [6.64, 8.273, 12.019], [4.932, 5.23, 7.625], [3.539, 5.602, 5.403], [2.377, 9.96, 10.072], [1.086, 8.433, 13.169], [0.9, 5.006, 5.106], [5.003, 9.231, 10.16], [1.056, 9.378, 9.477], [8.003, 7.964, 9.815], [9.102, 7.85, 12.284], [4.967, 3.49, 5.711], [1.839, 7.519, 5.616], [0.492, 6.171, 12.099], [8.409, 1.913, 5.588], [7.998, 6.759, 7.463], [3.024, 1.074, 7.95], [6.613, 5.138, 22.054], [7.725, 3.388, 21.764], [4.887, -0.129, 19.5], [10.446, -0.114, 21.566], [3.84, 1.646, 19.654], [8.056, 1.639, 23.578], [9.041, 1.566, 19.665], [5.247, 1.636, 23.53], [10.445, 3.381, 21.562], [3.949, -0.114, 23.153], [6.294, -0.086, 18.095], [2.477, -0.115, 21.761], [7.727, -0.11, 21.764], [2.294, 8.754, 17.968], [1.362, 1.635, 22.043], [6.375, 5.131, 19.89], [1.363, 8.636, 22.045], [2.805, 8.637, 23.575], [2.804, 1.638, 23.569], [9.201, 3.386, 23.151], [1.363, 5.134, 22.044], [10.259, 3.349, 19.432], [9.106, 5.128, 19.514], [9.087, 8.704, 19.578], [6.614, 8.64, 22.052], [6.305, 6.891, 17.855], [10.276, 6.895, 19.39], [8.831, 3.271, 17.846], [5.197, -0.112, 21.57], [5.119, 6.854, 19.512], [2.254, 4.995, 17.962], [9.2, -0.112, 23.152], [8.058, 5.137, 23.58], [2.463, 1.647, 17.984], [10.499, 1.637, 23.522], [5.248, 5.137, 23.528], [2.476, 6.886, 21.762], [6.611, 1.639, 22.053], [3.83, 5.371, 19.28], [0.996, 3.347, 17.806], [3.95, 6.885, 23.154], [3.947, 3.386, 23.153], [10.288, -0.093, 19.419], [10.444, 6.885, 21.562], [5.247, 8.635, 23.525], [3.855, 8.385, 19.276], [2.804, 5.136, 23.574], [1.036, -0.107, 17.785], [7.437, 1.42, 16.148], [9.203, 6.886, 23.153], [8.057, 8.642, 23.579], [1.087, 1.623, 19.848], [4.912, 3.424, 19.462], [7.369, 9.128, 16.087], [5.196, 6.886, 21.569], [10.499, 5.134, 23.519], [5.196, 3.386, 21.57], [2.476, 3.388, 21.757], [10.499, 8.631, 23.521], [6.282, 3.374, 17.971], [7.768, 4.882, 16.027], [6.376, 8.602, 19.918], [6.304, 1.684, 19.954], [7.591, 8.585, 18.215], [1.07, 5.073, 19.879], [7.725, 6.889, 21.769], [7.51, 1.676, 18.332], [7.659, 5.164, 18.075], [3.588, -0.101, 17.965], [3.567, 3.375, 17.946], [5.506, 5.751, 14.002], [2.807, 5.309, 16.154], [4.816, -0.192, 15.665], [9.32, 0.058, 14.885], [1.093, 8.71, 19.875], [1.259, 6.9, 17.989], [2.846, 8.607, 16.088], [2.954, 1.569, 16.065], [4.75, 3.691, 15.597], [9.087, 3.183, 15.619], [4.553, 9.499, 12.93], [2.988, 6.858, 14.199], [7.618, 7.014, 14.624], [1.25, -0.033, 14.737], [8.836, -0.076, 17.654], [4.079, 1.138, 11.622], [8.836, 6.947, 17.803], [6.394, 4.406, 12.561]]}, "run_times": ["melt and quench of 2 cells with the learned potential PET-MAD, 64 runs (160 atoms): 2,989 to 5,808 s each on 4 vCPUs (AMD EPYC, Intel Xeon).", "r²SCAN relaxation, 128 runs (160 atoms): 133 to 1,210 s each on 16 vCPUs (AMD EPYC, Intel Xeon).", "HSE06 single point, 4 runs (160 atoms): 426 to 1,100 s each on 16 vCPUs (AMD EPYC, Intel Xeon)."]}